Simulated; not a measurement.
{"series": "Hf0.5Zr0.5O2 with 2 Gd on cation sites and 1 anion vacancy, in a cell of 32 formula units, as a (001) film", "what_changes": "the strain", "about": "These values are gathered from the members' own records, and the series may have further members that aren't given here. A pair of members is compared in the methods that have both. The methods disagree on it if two put it in opposite orders, each by more than any stated margin, and it's otherwise too close to tell if one is within that margin. Signs are counted likewise. A percentage is null where the mean size is within the margin. Agreement between methods doesn't show that they're right.", "quantities": [{"quantity": "the monoclinic (P2₁/c) phase's energy over that of the polar phase in the film's named orientation, in meV per formula unit"}, {"quantity": "the tetragonal (P4₂/nmc) phase's energy over that of the polar phase in the film's named orientation, in meV per formula unit"}, {"quantity": "the best-oriented polar phase's energy over that of the polar phase in the film's named orientation, in meV per formula unit"}, {"quantity": "the polar phase's gap, in eV", "methods_and_checks": ["DFT, from structures that the learned potential PET-MAD proposed. Each semilocal functional has its own relaxations, and any other method is a single point on those of r²SCAN+rVV10. A film is a bulk cell, strained from its own composition's stress-free polar phase. The gap counts a defect's level. The nearest checks against measurements follow. The HSE06 gap, against a film of Hf0.5Zr0.5O2: 6% too high on 1 value (mark 10%). This met our marks."], "agreement": {"margin": 0.03, "all methods": {"on_each_pair's_order": {"agree": 0, "disagree": 0, "too_close_to_tell": 21}}, "PBEsol against r²SCAN+rVV10": {"on_each_pair's_order": {"agree": 0, "disagree": 0, "too_close_to_tell": 21}, "mean_difference": -0.401, "mean_absolute_difference_as_percent_of_the_mean_size": 10.6}, "LDA against r²SCAN+rVV10": {"on_each_pair's_order": {"agree": 0, "disagree": 0, "too_close_to_tell": 21}, "mean_difference": -0.444, "mean_absolute_difference_as_percent_of_the_mean_size": 11.8}, "HSE06 against r²SCAN+rVV10": {"on_each_pair's_order": {"agree": 3, "disagree": 0, "too_close_to_tell": 18}, "mean_difference": 1.1, "mean_absolute_difference_as_percent_of_the_mean_size": 29.2}, "r²SCAN against r²SCAN+rVV10": {"on_each_pair's_order": {"agree": 0, "disagree": 0, "too_close_to_tell": 15}, "mean_difference": 0.07, "mean_absolute_difference_as_percent_of_the_mean_size": 1.9}}}, {"quantity": "the barrier to uniform reversal by the tetragonal structure, in meV per formula unit"}, {"quantity": "the barrier to uniform reversal across the cation planes, in meV per formula unit"}, {"quantity": "the barrier on the lowest free path found, in meV per formula unit"}, {"quantity": "the polarisation that reverses by the tetragonal structure, in μC/cm²", "methods_and_checks": ["DFT, from structures that the learned potential PET-MAD proposed. Each semilocal functional has its own relaxations, and any other method is a single point on those of r²SCAN+rVV10. A film is a bulk cell, strained from its own composition's stress-free polar phase. The nearest checks against measurements follow, for r²SCAN+rVV10. The polarisation by the tetragonal route, against spontaneous ones inferred from Y-doped HfO2 films: 12% off on 3 values (mark 20%). This met our marks. That polarisation, against √3 times the remanent one of (111) HfO2 films with Ce, Y or Zr: 2.1 times as large on 5 values (mark 20%); the changes are 46% off; 2 of 2 go the right way. This missed our marks. A remanent value counts only the part of a film that is polar and switches."], "agreement": {"margin": 0.3, "all methods": {"on_each_pair's_order": {"agree": 21, "disagree": 0}}, "PBEsol against r²SCAN+rVV10": {"on_each_pair's_order": {"agree": 21, "disagree": 0}, "mean_difference": 0.486, "mean_absolute_difference_as_percent_of_the_mean_size": 1.0}, "LDA against r²SCAN+rVV10": {"on_each_pair's_order": {"agree": 21, "disagree": 0}, "mean_difference": 2.63, "mean_absolute_difference_as_percent_of_the_mean_size": 5.5}, "r²SCAN against r²SCAN+rVV10": {"on_each_pair's_order": {"agree": 15, "disagree": 0}, "mean_difference": -1.88, "mean_absolute_difference_as_percent_of_the_mean_size": 3.8}}}, {"quantity": "the polarisation that reverses across the cation planes, in μC/cm²", "methods_and_checks": ["DFT, from structures that the learned potential PET-MAD proposed. Each semilocal functional has its own relaxations, and any other method is a single point on those of r²SCAN+rVV10. A film is a bulk cell, strained from its own composition's stress-free polar phase. The nearest checks against measurements follow, for r²SCAN+rVV10. The polarisation by the tetragonal route, against spontaneous ones inferred from Y-doped HfO2 films: 12% off on 3 values (mark 20%). This met our marks. That polarisation, against √3 times the remanent one of (111) HfO2 films with Ce, Y or Zr: 2.1 times as large on 5 values (mark 20%); the changes are 46% off; 2 of 2 go the right way. This missed our marks. A remanent value counts only the part of a film that is polar and switches."], "agreement": {"margin": 0.3, "all methods": {"on_each_pair's_order": {"agree": 11, "disagree": 0, "too_close_to_tell": 10}}, "PBEsol against r²SCAN+rVV10": {"on_each_pair's_order": {"agree": 19, "disagree": 0, "too_close_to_tell": 2}, "mean_difference": 0.114, "mean_absolute_difference_as_percent_of_the_mean_size": 0.4}, "LDA against r²SCAN+rVV10": {"on_each_pair's_order": {"agree": 11, "disagree": 0, "too_close_to_tell": 10}, "mean_difference": -0.257, "mean_absolute_difference_as_percent_of_the_mean_size": 2.1}, "r²SCAN against r²SCAN+rVV10": {"on_each_pair's_order": {"agree": 15, "disagree": 0}, "mean_difference": 1.42, "mean_absolute_difference_as_percent_of_the_mean_size": 2.1}}}]}